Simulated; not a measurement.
{"formula": "ScVO4", "space_group": "P2/c", "property": "Seebeck coefficient against doping and temperature", "of": {"carriers": "holes"}, "method": {"name": "Boltzmann equation at a constant relaxation time, on r²SCAN's bands with spin–orbit coupling", "program": "The DFT code and BoltzTraP2 26.3.1", "known_error": "In our only tests with gaps over 1 eV in r²SCAN, on three oxides and TiCoSb, whose gaps reach 2.2 eV, it fell short of all 14 measured coefficients, typically by a third."}, "notes": ["BoltzTraP2 interpolated the bands from 391 k-points that symmetry leaves distinct, and misses further points near the edges by about 1 meV.", "Each mass is that of one parabolic band with as many holes and the same conductivity or Seebeck coefficient.", "While one sign of carrier conducts, the coefficient depends on how the relaxation time changes with energy, and not on its length. The second set of values has scattering in proportion to the density of states, which in doped crystals missed measurements by more, nearly always falling short, and sometimes had the wrong sign.", "Doping only moves the Fermi level in the static crystal's bands, which is crude at 10²¹ per cm³. Phonon drag and polarons are left out, and whether the crystal can be so doped or so heated isn't calculated.", "The remaining notes are on the crystal's structure and ground state.", "In our tests on thirteen oxides of pentavalent V, the gap in r²SCAN was from 13% narrower than the measured one to 30% wider, and more often wider."], "caution": "Some of these results are doubtful; see the notes after them.", "values": {"net_doping_per_cm3": [1e+18, 1e+19, 1e+20, 1e+21], "seebeck_coefficient_microvolt_per_K": {"300 K": [621, 423, 233, 77], "600 K": [719, 521, 326, 150], "900 K": [787, 588, 392, 207]}, "seebeck_coefficient_with_scattering_by_density_of_states_microvolt_per_K": {"300 K": [555, 358, 174, 36], "600 K": [650, 452, 257, 78], "900 K": [707, 509, 312, 124]}, "seebeck_coefficient_by_axis_microvolt_per_K": {"best conducting": {"300 K": [629, 431, 240, 81], "600 K": [721, 523, 327, 146], "900 K": [778, 579, 382, 194]}, "second": {"300 K": [600, 403, 212, 50], "600 K": [688, 490, 294, 121], "900 K": [766, 568, 372, 196]}, "third": {"300 K": [599, 402, 213, 132], "600 K": [810, 613, 423, 277], "900 K": [907, 709, 512, 322]}}, "conductivity_over_relaxation_time_1e18_per_ohm_m_s": {"300 K": [0.017, 0.17, 1.7, 14], "600 K": [0.014, 0.14, 1.4, 12], "900 K": [0.011, 0.11, 1.1, 9.6]}, "conductivity_over_relaxation_time_by_axis_1e18_per_ohm_m_s": {"best conducting": {"300 K": [0.037, 0.37, 3.7, 34], "600 K": [0.032, 0.32, 3.1, 28], "900 K": [0.024, 0.24, 2.4, 21]}, "second": {"300 K": [0.012, 0.12, 1.1, 7.2], "600 K": [0.0079, 0.078, 0.76, 5.5], "900 K": [0.0054, 0.054, 0.52, 4.3]}, "third": {"300 K": [0.002, 0.02, 0.19, 1.4], "600 K": [0.002, 0.02, 0.21, 2.3], "900 K": [0.0027, 0.027, 0.27, 3.0]}}, "fermi_level_below_the_valence_band_top_eV": {"300 K": [-0.12, -0.06, 0.01, 0.12], "600 K": [-0.3, -0.18, -0.06, 0.09], "900 K": [-0.52, -0.34, -0.16, 0.04]}, "conductivity_mass_in_electron_masses": {"300 K": [1.7, 1.7, 1.7, 2.0], "600 K": [2.0, 2.0, 2.1, 2.4], "900 K": [2.6, 2.6, 2.6, 2.9]}, "seebeck_mass_in_electron_masses": {"300 K": [2.7, 2.7, 2.7, 2.7], "600 K": [2.9, 2.9, 2.9, 3.1], "900 K": [3.2, 3.2, 3.2, 3.4]}, "highest_power_factor_over_relaxation_time_1e10_W_per_m_K2_s": {"300 K": 11, "600 K": 27, "900 K": 41}, "doping_at_that_power_factor_per_cm3": {"300 K": 3e+20, "600 K": 1e+21, "900 K": 1e+21}, "seebeck_coefficient_at_that_power_factor_microvolt_per_K": {"300 K": 142, "600 K": 150, "900 K": 207}, "gap_of_these_bands_eV": 2.22}, "structure": {"cell": {"a": 4.75, "b": 5.249, "c": 4.947, "beta": 96.97}, "sites": [["Sc", "2e", 0, 0.2473, 0.25], ["V", "2f", 0.5, 0.6972, 0.25], ["O", "4g", 0.2512, 0.0971, 0.5981], ["O", "4g", 0.2653, 0.4215, -0.0023]], "relaxed_in": "r²SCAN", "starting_structure": "a calculated one from the Open Quantum Materials Database"}, "ground_state": {"method": "r²SCAN", "program": "dft", "energy_above_hull_meV_per_atom": 57, "magnetic_order": "none"}, "notes_on_the_results": {"notes": ["The bands have a gap of 2.22 eV, against a gap of 2.22 eV without spin–orbit coupling.", "Within 0.3 eV of their top, the valence bands have maxima at Γ (one valley), at Γ (one valley, 0.21 eV lower), at the zone-boundary point k = (0.5, 0, 0) (one valley, 0.24 eV lower) and at the zone-boundary point k = (0, 0, 0.5) (one valley, 0.25 eV lower). Here k is in the reciprocal axes of the conventional cell. Valleys with a barrier of under 15 meV between them count as one.", "The values without an axis are for grains of all orientations side by side. In so low a symmetry the axes are the conductivity's principal ones, which are found anew at each doping and temperature. It can conduct under 5% as well along the third as it does at best, so the coefficient there is of little use.", "The highest power factor is sought among the dopings of 10¹⁷ to 10²¹ per cm³ that give the coefficient the carriers' own sign, and leave the Fermi level within 0.5 eV of the gap. At 600 and 900 K it is still rising at one of those limits.", "The remaining notes are on the crystal's structure and ground state.", "The crystal lies 57 meV per atom above another structure of this formula, a measured one (COD 4501809) in space group I4_1/amd."]}, "run_times": {"this_property": ["r²SCAN+SOC single point with band energies, 3 runs (12 atoms, 90 k-points): from 9 s (bands at 96 k-points) to 78 s (bands at 297 k-points) on 16 vCPUs, summing to 1.7 min.", "BoltzTraP2, band interpolation and Boltzmann transport (12 atoms, 13 bands, 391 irreducible k-points): 9 s on 4 vCPUs (AMD EPYC).", "BoltzTraP2, band interpolation and search for valleys (12 atoms, 13 bands, 391 irreducible k-points): 5 s on 4 vCPUs (AMD EPYC).", "Together these used 29 vCPU-minutes."]}}